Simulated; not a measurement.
{"formula": "MgTa2Ir2", "space_group": "P4/mbm", "property": "relaxed structure and formation energy", "method": {"name": "r²SCAN", "program": "dft", "known_error": "On alloys and other crystals with few anions or none in our tests, it missed measured formation enthalpies by 0.05 eV per atom and volumes by 1.5% on average. Its competing phases and elements may have used any of our builds. Put on one zero, their energies agreed within 0.13 meV per atom in nine of ten, but about one magnetic run in fifty ended in another state."}, "notes": ["A learned potential took the relaxation's first steps, and DFT finished it. No distortion of lower symmetry was looked for, except any that an order of spins or orbitals brings, so the crystal may be unstable against one.", "The values with spin–orbit coupling rest on a further run, with no atom moved. All the others leave it out.", "The hull is built from a list of measured and predicted phases of these elements, in the same method. Most of those were relaxed by a learned potential and then loosely by DFT, which in a few left the potential's cell as it was.", "In our tests the cohesive energies of 22 transition metals missed by 0.4 eV per atom on average, and a compound carries its elements' errors in proportion.", "The states at the Fermi level are averaged over about 0.1 eV.", "The formation energy is relative to hcp Mg, bcc Ta and fcc Ir.", "Our list of phases has no other structure of this formula, so none was compared."], "structure": {"cell": {"a": 7.643, "c": 2.956}, "sites": [["Mg", "2a", 0, 0, 0], ["Ta", "4h", 0.1624, 0.6624, 0.5], ["Ir", "4g", 0.3679, 0.8679, 0]], "relaxed_in": "r²SCAN", "before_relaxation": {"source": "a calculated one from the Alexandria database", "space_group": "P4/mbm", "cell": {"a": 7.727, "c": 2.948}, "sites": [["Mg", "2a", 0, 0, 0], ["Ta", "4h", 0.1618, 0.6618, 0.5], ["Ir", "4g", 0.3679, 0.8679, 0]]}}, "values": {"formation_energy_eV_per_atom": -0.489, "energy_above_hull_meV_per_atom": 120, "cohesive_energy_eV_per_atom": 6.86, "band_gap_eV": 0.0, "states_at_fermi_level_per_eV_per_atom": 0.57, "unenhanced_sommerfeld_coefficient_mJ_per_K2_per_mol_of_atoms": 1.34, "density_g_per_cm3": 14.82, "volume_Å3_per_atom": 17.27, "magnetic_order": "none", "formation_energy_with_spin_orbit_eV_per_atom": -0.497, "band_gap_with_spin_orbit_eV": 0.0, "states_at_fermi_level_with_spin_orbit_per_eV_per_atom": 0.57, "dimensions_of_bonding": 3, "is_polar": false, "nearest_neighbours_Å": {"Ta–Ir": 2.67, "Mg–Mg": 2.96}, "neighbours": {"Mg": "2 Mg at 2.96 Å, 4 Ir at 2.99 Å and 8 Ta at 3.22 Å", "Ta": "6 Ir (2 at 2.67 and 4 at 2.70 Å), 2 Ta at 2.96 Å and 4 Mg at 3.22 Å", "Ir": "6 Ta (2 at 2.67 and 4 at 2.70 Å), 3 Ir (1 at 2.86 and 2 at 2.96 Å) and 2 Mg at 2.99 Å"}, "lowest_mixture_of_other_formulas": [{"formula": "MgTaIr2", "space_group": "I4/mmm", "share_of_atoms": 0.623, "formation_energy_eV_per_atom": -0.676, "structure_is_from": "OQMD"}, {"formula": "Ta3Ir", "space_group": "Pm-3n", "share_of_atoms": 0.326, "formation_energy_eV_per_atom": -0.542, "structure_is_by_analogy": true}, {"formula": "Mg44Ir7", "space_group": "F-43m", "share_of_atoms": 0.051, "formation_energy_eV_per_atom": -0.228, "structure_is_from": "the Materials Project"}], "energy_above_that_mixture_meV_per_atom": 120}, "notes_on_the_results": {"notes": ["No lower state came from starting with parallel or opposed spins."]}, "run_times": {"relaxation_and_ground_state": ["The learned potential PET-MAD, first guess at the structure, which DFT may not use (10 atoms): 16 s on 4 vCPUs (AMD EPYC).", "r²SCAN single point, 10 runs: from 10 s (10 atoms, 192 k-points, spin-polarised, light settings) to 68 s (20 atoms, 96 k-points, spin-polarised, light settings) on 4 vCPUs, summing to 4.2 min.", "r²SCAN single point (20 atoms, 96 k-points, spin-polarised, light settings): 14 s on 16 vCPUs (Intel Xeon).", "r²SCAN relaxation (10 atoms, 224 k-points, 7 steps): 16 s on 4 vCPUs (AMD EPYC).", "r²SCAN single point with band energies (10 atoms, 252 k-points, bands at 148 k-points): 19 s on 16 vCPUs (Intel Xeon).", "r²SCAN single point with density of states (10 atoms, 108 k-points, 864-point k-mesh for the density of states): 12 s on 4 vCPUs (AMD EPYC).", "r²SCAN+SOC single point with density of states (10 atoms, 108 k-points, 864-point k-mesh for the density of states): 16 s on 16 vCPUs (AMD EPYC).", "Together these used 33 vCPU-minutes."]}}